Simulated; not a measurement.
{"formula": "SrYAl3O7", "space_group": "Cmm2", "property": "Seebeck coefficient against doping and temperature", "of": {"carriers": "holes"}, "method": {"name": "Boltzmann equation at a constant relaxation time, on r²SCAN's bands with spin–orbit coupling", "program": "The DFT code and BoltzTraP2 26.3.1", "known_error": "In our only tests with gaps over 1 eV in r²SCAN, on three oxides and TiCoSb, whose gaps reach 2.2 eV, it fell short of all 14 measured coefficients, typically by a third."}, "notes": ["BoltzTraP2 interpolated the bands from 101 k-points that symmetry leaves distinct, and misses further points near the edges by about 2 meV.", "Each mass is that of one parabolic band with as many holes and the same conductivity or Seebeck coefficient.", "While one sign of carrier conducts, the coefficient depends on how the relaxation time changes with energy, and not on its length. The second set of values has scattering in proportion to the density of states, which in doped crystals missed measurements by more, nearly always falling short, and sometimes had the wrong sign.", "Doping only moves the Fermi level in the static crystal's bands, which is crude at 10²¹ per cm³. Phonon drag and polarons are left out, and whether the crystal can be so doped or so heated isn't calculated.", "The remaining notes are on the crystal's structure and ground state.", "The gap in r²SCAN is typically 20 to 30% too narrow, by our tests."], "caution": "Some of these results are doubtful; see the notes after them.", "structure": {"cell": {"a": 10.906, "b": 11.109, "c": 5.118}, "sites": [["Sr", "4e", 0, 0.1611, 0], ["Y", "4d", 0.3405, 0, 0.0268], ["Al", "4c", 0.25, 0.25, 0.4998], ["Al", "4d", 0.1498, 0, 0.47], ["Al", "4e", 0, 0.3601, 0.5496], ["O", "2a", 0, 0, 0.3583], ["O", "2b", 0, 0.5, 0.7127], ["O", "4d", 0.1628, 0, 0.8054], ["O", "4e", 0, 0.3746, 0.2106], ["O", "8f", 0.1257, 0.2897, 0.6952], ["O", "8f", 0.2203, 0.122, 0.3034]], "relaxed_in": "r²SCAN", "starting_structure": "a calculated one from the Materials Project"}, "values": {"net_doping_per_cm3": [1e+18, 1e+19, 1e+20, 1e+21], "seebeck_coefficient_microvolt_per_K": {"300 K": [709, 511, 313, 116], "600 K": [782, 584, 386, 194], "900 K": [831, 633, 435, 240]}, "seebeck_coefficient_with_scattering_by_density_of_states_microvolt_per_K": {"300 K": [695, 497, 299, 105], "600 K": [750, 552, 353, 155], "900 K": [792, 594, 396, 199]}, "seebeck_coefficient_by_axis_microvolt_per_K": {"a": {"300 K": [742, 544, 350, 203], "600 K": [893, 695, 497, 305], "900 K": [926, 728, 530, 330]}, "b": {"300 K": [678, 480, 281, 92], "600 K": [792, 593, 397, 218], "900 K": [856, 658, 460, 270]}, "c": {"300 K": [720, 522, 323, 121], "600 K": [773, 574, 376, 178], "900 K": [812, 613, 415, 218]}}, "conductivity_over_relaxation_time_1e18_per_ohm_m_s": {"300 K": [0.0048, 0.048, 0.48, 4.1], "600 K": [0.0034, 0.034, 0.34, 3.0], "900 K": [0.0026, 0.026, 0.26, 2.4]}, "conductivity_over_relaxation_time_by_axis_1e18_per_ohm_m_s": {"a": {"300 K": [0.00031, 0.0031, 0.03, 0.28], "600 K": [0.00042, 0.0042, 0.042, 0.46], "900 K": [0.00052, 0.0052, 0.053, 0.55]}, "b": {"300 K": [0.0039, 0.039, 0.38, 2.6], "600 K": [0.0025, 0.025, 0.24, 2.2], "900 K": [0.0021, 0.021, 0.2, 2.0]}, "c": {"300 K": [0.01, 0.1, 1.0, 9.4], "600 K": [0.0073, 0.073, 0.72, 6.5], "900 K": [0.0052, 0.051, 0.51, 4.7]}}, "fermi_level_below_the_valence_band_top_eV": {"300 K": [-0.16, -0.1, -0.04, 0.04], "600 K": [-0.37, -0.26, -0.14, 0.0], "900 K": [-0.61, -0.43, -0.25, -0.06]}, "conductivity_mass_in_electron_masses": {"300 K": [5.8, 5.8, 5.9, 6.9], "600 K": [8.3, 8.3, 8.4, 9.3], "900 K": [11, 11, 11, 12]}, "seebeck_mass_in_electron_masses": {"300 K": [5.3, 5.3, 5.2, 4.3], "600 K": [4.7, 4.7, 4.7, 4.6], "900 K": [4.6, 4.6, 4.6, 4.5]}, "highest_power_factor_over_relaxation_time_1e10_W_per_m_K2_s": {"300 K": 6.8, "600 K": 11, "900 K": 14}, "doping_at_that_power_factor_per_cm3": {"300 K": 4e+20, "600 K": 1e+21, "900 K": 1e+21}, "seebeck_coefficient_at_that_power_factor_microvolt_per_K": {"300 K": 184, "600 K": 194, "900 K": 240}, "gap_of_these_bands_eV": 4.96}, "ground_state": {"method": "r²SCAN", "program": "dft", "energy_above_hull_meV_per_atom": 18, "magnetic_order": "none"}, "notes_on_the_results": {"notes": ["The holes are so heavy that they may hop rather than move in bands, which the calculation assumes.", "The bands have a gap of 4.96 eV, against a gap of 4.96 eV without spin–orbit coupling.", "Within 0.3 eV of their top, the valence bands have maxima at the zone-boundary point k = (0, 0, 0.5) (one valley), at a point near k = (0, 0.58, 0.5) (2 valleys, 0.11 eV lower), at the zone-boundary point k = (0.5, 0.5, 0.5) (one valley, 0.18 eV lower) and at the zone-boundary point k = (0, 1, 0.5) (one valley, in one spin–orbit branch, 0.23 eV lower). Here k is in the reciprocal axes of the conventional cell. Valleys with a barrier of under 15 meV between them count as one. Where the coupling parts the spins, a valley that is named for a point may lie beside it.", "The values without an axis are for grains of all orientations side by side. It can conduct under 5% as well along a as it does at best, so the coefficient there is of little use.", "The highest power factor is sought among the dopings of 10¹⁷ to 10²¹ per cm³ that give the coefficient the carriers' own sign, and leave the Fermi level within 0.5 eV of the gap. At 600 and 900 K it is still rising at one of those limits."]}, "run_times": {"this_property": ["r²SCAN+SOC single point with band energies, 3 runs (24 atoms, 32 k-points): from 16 s (bands at 27 k-points) to 33 s (bands at 81 k-points) on 16 vCPUs (AMD EPYC), summing to 66 s.", "BoltzTraP2, band interpolation and Boltzmann transport (24 atoms, 36 bands, 101 irreducible k-points): 8 s on 4 vCPUs (Intel Xeon).", "BoltzTraP2, band interpolation and search for valleys (24 atoms, 36 bands, 101 irreducible k-points): 2 s on 4 vCPUs (Intel Xeon).", "Together these used 18 vCPU-minutes."]}}